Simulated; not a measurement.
{"formula": "CsRbMgPb", "space_group": "Ama2", "property": "orbital make-up of the electronic states", "method": {"name": "r²SCAN, with Löwdin's projections of the states", "program": "our DFT code", "known_error": "In our tests on 61 crystals, our DFT code and VASP agreed within 0.05 eV on a centre and 1 point on a share nine times in ten, but another choice of orbitals often changes a share by 10 to 60% of itself, and typically moves a centre by 0.1 eV, or by 0.3 for an early metal's d and 0.7 for a metal's p."}, "notes": ["Our DFT code projects the states on free atoms' orbitals, made orthogonal by Löwdin's method, and our own script averages over energy, so counts and shares are approximate.", "A shell's centre is the mean energy of the middle 80% of its filled states, over all its element's atoms, and its marks are the means around their 10% and 90% points. Its count includes its share of the bonds, so a formally empty shell has one too.", "Energies are from the valence-band top, and states are counted down to −17 eV. A shell may have gaps between its marks, so its centre is a mean and needn't be a level. Weight in a distant band can pull a mark far out, and the centre too.", "The shares of the highest filled and the lowest empty state are means over any states that are degenerate with them. Those within 0.3 eV can differ, since a flatter band nearby can outweigh that state.", "The empty d shell of Cs isn't projected on, so the other atoms' shares take in part of that weight.", "These states are calculated without spin–orbit coupling, which would split Cs 5p, Pb 6p and Rb 4p, and could mix or swap the make-up of the band edges.", "The remaining notes are on the crystal's structure and ground state.", "The ground state's two gaps alone don't show whether spin–orbit coupling has inverted the bands.", "Without spin–orbit coupling, the gap in r²SCAN of a compound of Pb, Bi or Po can be far wider than the real one, as it is in PbTe and Bi₂Te₃.", "With spin–orbit coupling a gap in r²SCAN is usually too narrow, unless the bands are inverted, so it needn't be nearer the real one than the gap without."], "caution": "Some of these results are doubtful; see the notes after them.", "values": {"filled_shells": {"Cs 5p": {"electrons_per_atom": 6.0, "centre_eV": -10.01, "lower_mark_eV": -10.2, "upper_mark_eV": -9.8}, "Rb 4p": {"electrons_per_atom": 6.0, "centre_eV": -12.73, "lower_mark_eV": -12.8, "upper_mark_eV": -12.7}, "Pb 6s": {"electrons_per_atom": 1.8, "centre_eV": -7.77, "lower_mark_eV": -7.9, "upper_mark_eV": -6.1}, "Pb 6p": {"electrons_per_atom": 4.0, "centre_eV": -0.71, "lower_mark_eV": -2.3, "upper_mark_eV": -0.1}}, "shares_within_0.3_eV_of_the_valence_band_top_percent": {"Pb 6p": 83, "the rest": 16}, "shares_within_0.3_eV_of_the_conduction_band_bottom_percent": {"Pb 6p": 20, "Pb 6s": 12, "the rest": 68}, "shares_of_the_highest_filled_state_percent": {"Pb 6p": 87, "the rest": 13}, "shares_of_the_lowest_empty_state_percent": {"Pb 6s": 17, "Pb 6p": 14, "the rest": 69}}, "structure": {"cell": {"a": 6.882, "b": 9.116, "c": 11.94}, "sites": [["Cs", "4b", 0.25, 0.1367, 0], ["Rb", "4b", 0.25, 0.1376, 0.3381], ["Mg", "4a", 0, 0, 0.6707], ["Pb", "4b", 0.25, 0.2471, 0.6649]], "relaxed_in": "r²SCAN", "starting_structure": "a calculated one from the Open Quantum Materials Database"}, "ground_state": {"method": "r²SCAN", "program": "our DFT code", "energy_above_hull_meV_per_atom": 4, "magnetic_order": "none"}, "notes_on_the_results": {"notes": ["The highest energy at which Cs 5p holds most of the states is −9.80 eV, and the next band begins 1.75 eV above that. The highest energy at which Rb 4p holds most of the states is −12.65 eV, and the next band begins 2.35 eV above that.", "At the conduction-band bottom the band is so light that few k-points lie near it, so the shares within 0.3 eV of it may be off by 10 points.", "The rest of the states lies in shells that aren't named, such as most elements' outer s, or in no orbital, as between the atoms. At the conduction-band bottom it is so large that the named shells are a poor description. Most metals' empty p shells aren't projected on, so their neighbours' counts and shares take in part of that weight."]}, "run_times": {"this_property": ["Our DFT code, r²SCAN single point with density of states (8 atoms, 80 k-points, 8×8×8 k-mesh for the density of states): 47 s on 16 vCPUs (Intel Xeon)."]}}